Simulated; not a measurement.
{"formula": "FePt", "space_group": "P4/mmm", "property": "relaxed structure and ground state", "method": {"name": "BLYP", "program": "dft", "in_general": "The crystal is relaxed with density functional theory in a plane-wave PAW code, using BLYP, a GGA functional, with spin. DFT starts from a learned potential's guess (PET-MAD or PET-OMat) where that lies near the starting structure, and from the starting structure too where the guess goes far. A few collinear magnetic orders are tried wherever a moment survives, and the relaxation keeps the starting symmetry unless such an order lowers it. All this is at 0 K, for perfectly ordered crystals, without zero-point energy, spin–orbit coupling, a Hubbard U or long-range dispersion forces."}, "structure": {"cell": {"a": 2.78, "c": 3.826}, "sites": [["Fe", "1a", 0, 0, 0], ["Pt", "1d", 0.5, 0.5, 0.5]], "relaxed_in": "BLYP", "starting_structure": "a measured one from the Crystallography Open Database", "before_relaxation": {"space_group": "P4/mmm", "cell": {"a": 2.722, "c": 3.7}, "sites": [["Fe", "1a", 0, 0, 0], ["Pt", "1d", 0.5, 0.5, 0.5]]}}, "values": {"volume_Å3_per_atom": 14.78, "density_g_per_cm3": 14.09, "formation_energy_eV_per_atom": -0.24, "band_gap_eV": 0.0, "magnetic_order": "ferromagnetic", "net_spin_moment_μB_per_formula_unit": 3.31, "largest_atomic_spin_moment_μB": 3.0}, "measured": ["Measured at an unlisted temperature: a = 2.722 Å and c = 3.700 Å (Yuasa et al., Journal of the Physical Society of Japan 63, 3129, 1994; COD 1540807). The relaxed volume is 7.9% larger."], "notes_on_the_results": {"notes": ["Relaxed FePt: space group P4/mmm, 2 atoms in the primitive cell, 14.78 Å³ per atom, 14.09 g/cm³", "Neighbours: Fe has 8 Pt at 2.74 Å and 4 Fe at 2.78 Å [cuboctahedron]. Pt has 8 Fe at 2.74 Å and 4 Pt at 2.78 Å [cuboctahedron].", "Formation energy: −0.240 eV per atom, from ferromagnetic bcc Fe (space group Im-3m) and fcc Pt (space group Fm-3m).", "Magnetism: ferromagnetic, with a net moment of 3.31 μB per formula unit (μ₀M = 1.306 T). The moments within atomic spheres, whose radii are about 0.4 of each atom's shortest bond and so grow with it, are Fe 3.00, Pt 0.38 μB.", "This is the lowest state found from ten collinear starts. On the structure relaxed from parallel spins, rougher runs with fewer k-points give the states these energies in meV per Fe, by the share of Fe–Fe pairs that are opposed: parallel, 0; none at 2.78 Å, half at 3.83 Å and none at 3.93 Å, +11.4; none at 2.78 Å, all at 3.83 Å and none at 3.93 Å, +17.8; half at 2.78 Å, none at 3.83 Å and all at 3.93 Å, +41; all at 2.78 Å, all at 3.83 Å and none at 3.93 Å, +85. With each relaxed and with the full k-points, the best other state lies 10.3 meV per Fe higher. The list leaves out further states, from +112 up.", "Band gap (BLYP): none, so it is a metal. The density of states at the Fermi level, averaged over about 0.1 eV, is 0.72 per eV per atom. Its spin polarisation is 45%, in favour of the minority spin."]}, "run_times": {"this_calculation": ["BLYP single point, 15 runs: from 4 s (2 atoms, 294 k-points, spin-polarised) to 55 s (8 atoms, 1,734 k-points, spin-polarised) on 4 vCPUs (Intel Xeon), summing to 4.7 min.", "BLYP relaxation, 4 runs (spin-polarised): from 26 s (4 atoms, 600 k-points, 6 steps) to 2.5 min (2 atoms, 6,936 k-points, 5 steps) on 4 vCPUs (Intel Xeon), summing to 4.5 min.", "BLYP relaxation, 3 runs (spin-polarised): from 13 s (8 atoms, 507 k-points, 5 steps) to 22 s (4 atoms, 3,468 k-points, 4 steps) on 16 vCPUs, summing to 55 s.", "BLYP single point with band energies (2 atoms, 6,936 k-points, bands at 603 k-points, spin-polarised): 41 s on 4 vCPUs (Intel Xeon).", "Together these used 54 vCPU-minutes."]}}